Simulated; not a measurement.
{"formula": "Dy3S2Cl5", "space_group": "Pnma", "property": "elastic stiffness", "method": {"name": "r²SCAN, from the stresses under strains of about 1% with the atoms relaxed, at 0 K", "program": "our DFT code", "known_error": "In our tests of r²SCAN on semiconductors and insulators without moments, the bulk modulus was typically 6% from the measured one (167 crystals), and the shear modulus 4%, mostly too high (57)."}, "notes": ["The constants are the independent ones, in Voigt's notation, with x along a and y in the plane of a and b.", "The first three moduli are a polycrystal's, as Hill's means of Reuss's and Voigt's bounds, and they give the sound speeds and the Debye temperature. The hydrostatic bulk modulus is a single crystal's, in the limit of zero pressure. The minimum conductivity is Cahill's estimate of what vibrations alone would carry in the same solid fully disordered, at high temperature, and isn't the crystal's.", "An elastically stable crystal can still have unstable vibrations.", "With 4f held in the core, any softening from those electrons' order or their response to a strain is left out. In our tests on 19 such crystals of trivalent lanthanides, eight of them elements, the bulk modulus was typically 4% from the measured one.", "The remaining notes are on the crystal's structure and ground state.", "Dy is calculated as trivalent, with its 4f electrons held in the core, so their moment and levels are left out. Its PAW file is pslibrary's, regenerated with an added f projector that was set by agreement with VASP.", "The gap in r²SCAN is usually too narrow, but the 4f levels that are left out, above all Pr's and Tb's, can really lie inside a wide gap, and make the real one narrower still."], "caution": "Some of these results are doubtful; see the notes after them.", "structure": {"cell": {"a": 6.793, "b": 21.653, "c": 6.339}, "sites": [["Dy", "4c", 0.0395, 0.25, 0.0506], ["Dy", "8d", 0.1221, 0.0975, 0.4507], ["S", "8d", 0.1693, 0.6721, 0.6899], ["Cl", "4c", 0.1857, 0.25, 0.6549], ["Cl", "8d", 0.0371, 0.6166, 0.1643], ["Cl", "8d", 0.1695, 0.5196, 0.6748]], "relaxed_in": "r²SCAN", "starting_structure": "a calculated one from the Materials Project"}, "values": {"bulk_modulus_GPa": 55.0, "shear_modulus_GPa": 19.8, "young_modulus_GPa": 53.1, "poisson_ratio": 0.34, "elastically_stable": true, "elastic_constants_GPa": {"C11": 115, "C12": 36.2, "C13": 47.7, "C22": 68.7, "C23": 35.3, "C33": 88.6, "C44": 5.2, "C55": 41.1, "C66": 26.4}, "density_g_per_cm3": 5.19, "hydrostatic_bulk_modulus_GPa": 53.2, "bulk_modulus_bounds_GPa": [53.2, 56.8], "shear_modulus_bounds_GPa": [14.9, 24.8], "universal_anisotropy_index": 3.4, "bulk_over_shear_modulus": 2.77, "young_moduli_along_x_y_z_GPa": [84.0, 51.3, 61.6], "linear_compressibilities_along_x_y_z_per_TPa": [3.24, 9.99, 5.56], "longitudinal_sound_speed_km_per_s": 3.96, "transverse_sound_speed_km_per_s": 1.95, "mean_sound_speed_km_per_s": 2.19, "debye_temperature_K": 229, "minimum_lattice_thermal_conductivity_W_per_m_K": 0.54}, "ground_state": {"method": "r²SCAN", "program": "our DFT code", "energy_above_hull_meV_per_atom": 6, "magnetic_order_without_4f_moments": "none"}, "notes_on_the_results": {"notes": ["The crystal is so anisotropic that its polycrystal's shear modulus, and what follows from that, is only a rough guide."]}, "run_times": {"this_property": ["Our DFT code, r²SCAN relaxation in a fixed cell for the elastic constants, 7 runs (40 atoms, 24 k-points): from 11 s (1 step) to 75 s (6 steps) on 16 vCPUs (Intel Xeon), summing to 6.2 min."]}}